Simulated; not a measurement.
{"formula": "FeVSe2", "space_group": "P2_1/c", "property": "orbital make-up of the electronic states", "method": {"name": "r²SCAN+rVV10, with Löwdin's projections of the states", "program": "our DFT code", "known_error": "In our tests on 61 crystals, our DFT code and VASP agreed within 0.05 eV on a centre and 1 point on a share nine times in ten, but another choice of orbitals often changes a share by 10 to 60% of itself, and typically moves a centre by 0.1 eV, or by 0.3 for an early metal's d and 0.7 for a metal's p."}, "notes": ["Our DFT code projects the states on free atoms' orbitals, made orthogonal by Löwdin's method, and our own script averages over energy, so counts and shares are approximate.", "A shell's centre is the mean energy of the middle 80% of its filled states, over all its element's atoms, and its marks are the means around their 10% and 90% points. Its count includes its share of the bonds, so a formally empty shell has one too.", "Energies are from the valence-band top, and states are counted down to −12 eV, or −17 for V 3d and Se 4p. A shell may have gaps between its marks, so its centre is a mean and needn't be a level. Weight in a distant band can pull a mark far out, and the centre too.", "The shares of the highest filled and the lowest empty state are means over any states that are degenerate with them. Those within 0.3 eV can differ, since a flatter band nearby can outweigh that state.", "The rest of the states lies in shells that aren't named, such as most elements' outer s, or in no orbital, as between the atoms. Most metals' empty p shells aren't projected on, so their neighbours' counts and shares take in part of that weight.", "These states are calculated without spin–orbit coupling, which would split Se 4p.", "The remaining notes are on the crystal's structure and ground state.", "r²SCAN's large moments can open a gap in a chalcogenide or pnictide of Fe, Co or Ni that is really a metal, as FeSe is, though a real gap may also be over twice as wide.", "r²SCAN+rVV10 can choose the wrong magnetic order, or give one to a crystal that really has none.", "r²SCAN puts the magnetic metals Cr, Fe and Co too low in energy beside many of their compounds, so this crystal's energy above the hull may be too high."], "caution": "The crystal's structure or ground state is in some doubt; see the notes after the results.", "values": {"filled_shells": {"Fe 3d": {"electrons_per_atom": 6.6, "centre_eV": -3.24, "lower_mark_eV": -5.2, "upper_mark_eV": -1.0}, "V 3d": {"electrons_per_atom": 3.9, "centre_eV": -2.04, "lower_mark_eV": -5.0, "upper_mark_eV": -0.5}, "Se 4p": {"electrons_per_atom": 4.6, "centre_eV": -3.74, "lower_mark_eV": -5.8, "upper_mark_eV": -1.4}}, "shares_within_0.3_eV_of_the_valence_band_top_percent": {"V 3d": 67, "Fe 3d": 19, "Se 4p": 10, "the rest": 4}, "shares_within_0.3_eV_of_the_conduction_band_bottom_percent": {"Fe 3d": 48, "V 3d": 43, "Se 4p": 5, "the rest": 4}, "shares_of_the_highest_filled_state_percent": {"V 3d": 72, "Fe 3d": 20, "Se 4p": 6, "the rest": 2}, "shares_of_the_lowest_empty_state_percent": {"Fe 3d": 48, "V 3d": 46, "Se 4p": 2, "the rest": 4}}, "structure": {"cell": {"a": 7.512, "b": 6.078, "c": 7.897, "beta": 118.32}, "sites": [["Fe", "4e", 0.132, 0.1272, 0.0662], ["V", "4e", 0.026, 0.5421, 0.819], ["Se", "4e", 0.2106, 0.733, 0.1443], ["Se", "4e", 0.3051, 0.2457, 0.3954]], "relaxed_in": "r²SCAN+rVV10", "starting_structure": "a guess, made by putting other elements into a known structure and scaling its cell"}, "ground_state": {"method": "r²SCAN+rVV10", "program": "our DFT code", "energy_above_hull_meV_per_atom": 81, "magnetic_order": "antiferromagnetic", "kind_of_order_is_decided_in_this_method": false}, "notes_on_the_results": {"notes": ["The remaining notes are on the crystal's structure and ground state.", "The magnetic order is undecided, since the lowest states are too close to rank with confidence."]}, "run_times": {"this_property": ["Our DFT code, r²SCAN+rVV10 single point with density of states (32 atoms, 60 k-points, 315-point k-mesh for the density of states, spin-polarised): 5.5 min on 16 vCPUs (Intel Xeon)."]}}